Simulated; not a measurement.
{"material": "amorphous Nb₅₇Ti₃₇Ta₆ oxide", "nominal_atomic_percent": {"Nb": 17.19, "O": 69.83, "Ta": 1.81, "Ti": 11.16}, "how_its_cells_were_made": "The learned potential PET-MAD-S 1.6 cooled 6 melts of about 100 atoms (starting temperature 3300 to 3800 K) at 73 to 84 K/ps, with its pressure corrected to DFT's, to 45% of their starting temperature, and then to 300 K in a few ps. VASP, in r²SCAN+rVV10 without spin, then relaxed each glass's atoms and volume at 0 K. Springs kept the hot anions from pairing. So fast a quench leaves more disorder than a real glass has, and the composition may really crystallise or unmix.", "cell": "Number 1 of 5. One cell's values scatter about the glass's.", "atoms_in_the_cell": {"Nb": 18, "O": 72, "Ta": 2, "Ti": 11}, "structure": {"method": "A learned potential's quench, last relaxed in r²SCAN+rVV10 by our DFT code.", "cubic_cell_side_angstrom": 11.079, "positions_angstrom": {"Nb": [[6.26, 2.22, 6.05], [2.37, 3.26, 2.57], [8.81, 4.22, 4.15], [9.6, 10.43, 10.9], [1.79, 9.82, 9.91], [10.91, 5.86, 1.81], [7.48, 6.49, 1.22], [2.58, 8.68, 6.59], [3.37, 1.46, 10.39], [9.9, 4.29, 7.4], [4.08, 5.29, 9.48], [2.64, 10.9, 4.06], [1.02, 3.8, 10.5], [10.68, 0.84, 2.71], [6.14, 10.92, 3.22], [5.0, 5.84, 5.99], [2.9, 7.02, 3.47], [9.79, 1.68, 5.65]], "O": [[4.47, 6.76, 10.46], [10.23, 0.91, 0.92], [3.25, 7.03, 5.66], [9.41, 9.96, 1.83], [7.39, 2.93, 10.94], [8.09, 3.33, 5.78], [7.55, 9.89, 3.82], [8.15, 5.93, 10.5], [2.45, 8.7, 3.99], [6.05, 4.77, 9.33], [10.39, 3.8, 5.6], [10.46, 5.04, 3.39], [4.3, 3.3, 2.28], [0.53, 1.58, 6.34], [0.96, 10.71, 8.37], [1.12, 10.81, 2.85], [8.41, 5.95, 4.82], [4.4, 9.39, 7.09], [7.93, 0.92, 6.11], [1.1, 4.41, 1.38], [8.95, 8.79, 10.03], [6.05, 1.39, 4.39], [0.64, 8.68, 6.33], [5.38, 9.61, 10.06], [5.25, 3.81, 5.81], [6.67, 5.49, 6.98], [1.54, 2.27, 9.24], [4.03, 7.44, 2.1], [10.18, 8.45, 4.16], [6.7, 7.86, 0.18], [4.43, 10.38, 3.82], [5.54, 9.75, 1.58], [7.1, 7.58, 8.4], [4.04, 5.71, 7.68], [7.04, 10.41, 8.26], [7.05, 2.21, 8.08], [10.19, 0.02, 4.55], [10.65, 5.34, 10.94], [1.84, 0.3, 10.91], [9.66, 2.28, 7.64], [9.39, 2.21, 3.75], [0.25, 4.39, 8.44], [7.64, 10.68, 10.85], [7.28, 7.44, 2.84], [3.04, 8.93, 0.03], [5.45, 1.13, 9.83], [8.7, 8.59, 6.27], [7.06, 3.89, 3.47], [6.04, 7.38, 5.63], [6.0, 5.37, 1.39], [5.11, 1.03, 6.96], [9.85, 10.98, 7.0], [3.4, 11.07, 9.03], [1.26, 6.9, 2.38], [10.36, 2.9, 10.59], [2.4, 10.56, 5.85], [2.4, 4.8, 3.53], [4.15, 0.81, 0.82], [8.58, 4.15, 8.92], [8.72, 4.76, 1.61], [0.65, 2.34, 2.83], [2.35, 2.76, 0.5], [9.06, 6.05, 7.42], [6.67, 0.92, 1.81], [0.16, 9.4, 10.71], [9.46, 7.26, 1.63], [4.26, 3.27, 9.82], [2.33, 8.43, 8.37], [2.82, 1.65, 3.78], [4.69, 5.74, 4.02], [9.68, 0.5, 9.38], [2.27, 5.13, 9.94]], "Ta": [[8.83, 8.64, 2.98], [8.95, 4.09, 10.87]], "Ti": [[7.22, 8.95, 9.64], [5.01, 10.66, 8.17], [0.31, 1.24, 8.14], [4.64, 8.35, 0.47], [5.91, 0.06, 0.33], [6.22, 2.87, 9.57], [7.78, 7.04, 6.2], [10.22, 9.49, 5.81], [8.32, 0.64, 7.96], [7.53, 5.8, 8.67], [5.47, 4.48, 2.88]]}}, "density": {"method": "The volume that VASP's r²SCAN+rVV10 gave after the learned potential's quench.", "known_error": "It was 4% from the measured density (root mean square) in 45 oxide glasses and dense films.", "g_per_cm3": 4.53}, "thermal_conductivity": {"method": "Calculated by the harmonic theory of Allen and Feldman, in r²SCAN+rVV10 without spin, by our plane-wave PAW DFT code. That relaxed the cell's atoms again at its volume, to 0.003 eV/Å, and found its force constants by perturbation theory, at 500 eV and Γ. They were interpolated to 4×4×4 wavevectors, with the long-ranged forces of the Born charges. A mode's diffusivity sums its couplings to the others by the heat flux, and we gave that sum's delta function a Gaussian's standard deviation of 1.1 meV, which is four spacings of the lower half of the modes. The modes have Bose–Einstein statistics, and the structure is frozen at every temperature. Anharmonicity, the long free paths of sound waves, any electrons' heat and a film's interfaces are left out.", "known_error": "It usually reads low, and it failed its check on films. For about 55 bulk oxide glasses at room temperature, it gave a median 0.8 of the measured value, and 0.65 to 1.1 for eight in ten. About a quarter of those were measured as diffusivities, which we multiplied by our own heat capacities. For 19 oxide and nitride films the median was 0.8 too, but that range was 0.5 to 1.6, and it predicted the changes between one laboratory's films no better than assuming none. In–Zn and In–Ga–Zn oxides read 0.45 to 0.75, and no oxide of Hf or Zr could be checked. Other temperatures are nearly unchecked, and the cold values can be much lower still, as Si₃N₄'s was at 100 K.", "at_300_k_w_per_m_k": 0.848, "along_x_y_and_z_at_300_k_w_per_m_k": [0.876, 0.847, 0.821], "by_temperature_w_per_m_k": {"100 K": 0.419, "150 K": 0.582, "200 K": 0.7, "250 K": 0.786, "300 K": 0.848, "400 K": 0.929, "500 K": 0.976, "600 K": 1.0}}, "dielectric_response": {"method": "Perturbation theory in r²SCAN+rVV10 by our DFT code, on a shifted 2×2×2 mesh, with the ions' part from the harmonic modes at Γ. One soft mode can dominate that part in a cell.", "known_error": "These weren't themselves checked against measurements. In 356 oxide cells both constants were a median 2% above those of a method in VASP, whose static constant erred by about 25% against measured oxides. That one was 1.6 to 1.8 times too high for five of nine films with much La or Zr, and only 0.4 to 0.6 of the four highest measured constants, those of Nb₂O₅, SrTa₂O₆, LaLuO₃ and a bismuth borate.", "electronic_dielectric_constant": 4.96, "static_dielectric_constant": 26.0, "mean_born_charges_e": {"Nb": 6.41, "O": -2.56, "Ta": 5.87, "Ti": 5.22}}, "notes_on_the_results": {"remarks": ["One melt gave no relaxation. The relaxation stalled."]}, "run_times": ["r²SCAN+rVV10 relaxation, perturbation theory with a field and Allen–Feldman sums in our DFT code (103 atoms): 668 s on 16 vCPUs (AMD EPYC)."]}